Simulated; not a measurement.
{"film": "amorphous TeO₂", "guest": "Rh", "charge": "0", "method": "Plane-wave PAW DFT in our DFT code, at Γ, in fixed periodic cells with one added atom of the guest. Many starts were proposed by a learned potential, and r²SCAN found every structure here, with a cutoff of 330 eV, coarse grids and a held total spin. Energies are single points at those structures, with a free spin and the program's search for lower electronic states, in r²SCAN, r²SCAN+rVV10 and PBEsol at 570 eV, and in HSE06 and DD-PBE0 at 510 eV. (The cutoffs are smooth, and the program's warnings quote their upper ends, 10% higher.) Another method may prefer another site, spin or path than r²SCAN's. DD-PBE0 is PBE0 with 1/ε∞ of exact exchange, here 0.22. A full shell with a wide gap was tested for a magnetic state only in r²SCAN. There is no spin–orbit coupling, and no thermal or zero-point term. A cell's highest filled and lowest empty Kohn–Sham levels are given where they lie at the guest, shifted for its images, which can put them outside the gap.", "cells": "The film is modelled by 6 periodic cells, with no surface, which were chosen from 8 for a low energy and a wide gap. First the learned potential PET-MAD-S 1.6 quenched them from the melt at a median rate of about 50 K/ps, with springs to keep hot anions from pairing. r²SCAN, in an earlier build of our DFT code, then aged each by keeping whichever of over 100 local disturbances lowered it, and r²SCAN+rVV10 relaxed it to zero stress. This record uses 2 of them.", "check_against_measurements": "This film and charge haven't been checked. In the method's main check, which it missed, singly charged ions' barriers in SiO₂ and As₂Se₃ were about a quarter too low. Six looser comparisons were from 56% too low to 31% too high, and four disputed or doubtful measurements were missed by factors of 2 to 9.", "known_errors": "Cells' barriers scatter by a median 21% of their mean. A missed chain leaves a barrier too high, and a missed site too low. Searched twice as hard from another seed, 11 barriers under 2.8 eV moved by a mean of 7% (37% at worst). Higher ones are usually too high: 11 moved by a mean of 12% (39% at worst), mostly downwards. The RPA, at r²SCAN's structures, differed from 113 full shells' barriers by a mean of 4%, and VASP's r²SCAN from 14 barriers by 1%. In cells four times as large, 9 barriers at charge +1 moved by a mean of 1.4%, and 3 other saddles weren't found again. Real films have rarer and deeper traps, and other defects, than a few small cells do.", "film_alone": {"atoms_in_a_cell": {"O": 68, "Te": 34}, "density_g_per_cm3": 5.61, "r²SCAN_permittivity_at_Γ_as_a_median_of_three_cells": {"static": 24.56, "optical": 4.49}, "gap_at_Γ_eV": {"r²SCAN": 3.12, "r²SCAN+rVV10": 3.09, "PBEsol": 2.74, "HSE06": 3.91, "DD-PBE0": 4.42}}, "definitions": "A cell's barrier is the highest top on the lowest chain of hops found that takes the guest from its lowest site to a site at least 10 Å away, and counts from the lowest site. The search, in r²SCAN, pulled the guest from the low sites in many directions, ran elastic bands between some of them, converged the saddles that mattered, and relaxed to both sides of each. The other methods were run only at the first site and r²SCAN's one or two highest tops, so they can miss their own highest. It's that atom's own barrier, with no field and no other defect. The charge is the whole cell's, and the barrier has no correction for its images. The film's strain energy is that of its atoms as they stand, with the guest taken away, over the untouched film. Its lasting change compares the last site with the first, each emptied and relaxed. Two of the film's atoms count as bonded up to 0.33 Å over their covalent radii's sum, unless both are Si, Ge, B or P and they share two or more N, O or C neighbours. A bond is listed as broken or made only if their distance also changes by over 0.5 Å, and a metal's contacts with metals, Si or Ge aren't listed.", "this_charge's_mean_energy_over_the_stablest_at_mid-gap_eV": {"r²SCAN": 0.38, "HSE06": 0.46}, "mean_barrier_eV": {"r²SCAN": 2.09, "r²SCAN+rVV10": 2.09, "PBEsol": 2.13, "HSE06": 2.1, "DD-PBE0": 2.08}, "methods_spread_percent_of_r²SCAN's": 2, "methods_agree_on_the_cells'_order": true, "rates": {"about": "log₁₀ of the rate a second of such a move, from each method's mean barrier, with an assumed prefactor of 10¹³ a second, no field, and the film and the charge unchanged. An error of 0.2 eV is 1.5 powers of ten at 400 °C.", "100 °C": {"r²SCAN": -15.2, "r²SCAN+rVV10": -15.2, "PBEsol": -15.8, "HSE06": -15.4, "DD-PBE0": -15.1, "r²SCAN's_slowest_and_fastest_cells": [-19.3, -11.1]}, "400 °C": {"r²SCAN": -2.6, "r²SCAN+rVV10": -2.6, "PBEsol": -2.9, "HSE06": -2.7, "DD-PBE0": -2.6, "r²SCAN's_slowest_and_fastest_cells": [-4.9, -0.3]}}, "by_cell": {"cell 1": {"search": "145 pulls and 6 bands met 126 sites and 18 converged saddles, in 6,709 force calls, of which the last 4,361 gained little or nothing.", "barrier_eV": {"r²SCAN": 2.39, "r²SCAN+rVV10": 2.38, "PBEsol": 2.23, "HSE06": 2.49, "DD-PBE0": 2.45}, "r²SCAN": {"lowest_site": {"film's_bonds_changed": {"broken": {"Te–O": 4}, "made": {"Te–O": 3}}, "neighbours_Å": "O 2.09, O 2.12, O 2.23, O 2.31, Te 2.42, Te 2.63", "guest's_Bader_charge_e": 0.56, "cell's_moment_μB": 1.0, "guest's_Hirshfeld_moment_μB": 0.62, "highest_filled_level": {"over_the_film's_valence_edge_eV": 1.61, "share_on_the_guest": 0.41}, "lowest_empty_level": {"over_the_film's_valence_edge_eV": 2.65, "share_on_the_guest": 0.38}, "film's_strain_energy_eV": 3.35, "atoms_within_3.6_Å_of_the_guest_xyz": "O 1.48 0.44 -1.40; O -0.99 -0.20 1.86; O -0.54 2.17 -0.01; O 1.67 0.41 1.54; Te 0.49 -2.32 0.48; Te -1.60 -0.17 -2.08; Te 0.46 2.09 2.20; O -0.15 -3.06 -1.18; O 2.39 -2.34 0.11; O -0.70 1.83 -2.77; Te 3.11 1.32 0.55; O -3.33 -0.93 0.55; O -3.12 0.91 -1.36; O -0.08 -0.76 -3.48; Te -0.45 3.21 -1.54"}, "highest_top": {"distance_from_the_lowest_site_Å": 8.1, "film's_bonds_changed_since_then": {"broken": {"Te–O": 1}, "made": {"Te–O": 4}}, "neighbours_Å": "O 2.25, O 2.32, O 2.37, Te 2.55, O 2.56, Te 2.75, Te 3.31", "guest's_Bader_charge_e": 0.38, "cell's_moment_μB": 1.0, "guest's_Hirshfeld_moment_μB": 0.99, "highest_filled_level": {"over_the_film's_valence_edge_eV": 1.33, "share_on_the_guest": 0.51}, "film's_strain_energy_eV": 1.87, "atoms_within_3.6_Å_of_the_guest_xyz": "O -1.51 -0.16 -1.65; O 2.28 -0.10 0.45; O 1.07 1.96 -0.78; Te -0.90 -1.61 1.76; O -0.03 -2.22 -1.27; Te 1.65 1.84 1.20; O -1.02 0.29 2.83; O 1.30 -2.50 1.18; O -1.76 2.44 -0.52; Te -2.14 2.13 1.36; Te -1.05 -1.74 -2.75"}, "hops": [{"top_eV": 1.92, "neighbours_at_the_top_Å": "O 2.08, O 2.16, Te 2.51, Te 2.64, Te 2.80", "next_site_eV": 0.98, "neighbours_there_Å": "O 2.15, O 2.19, O 2.31, Te 2.49, Te 2.55, Te 2.95", "guest_moves_Å": 3.5, "film's_largest_move_Å": 1.3, "lesser_sites_passed": 4}, {"top_eV": 2.2, "neighbours_at_the_top_Å": "O 2.10, O 2.25, O 2.34, O 2.41, Te 2.53, Te 2.75, Te 3.30", "next_site_eV": 1.36, "neighbours_there_Å": "O 2.11, O 2.15, O 2.38, Te 2.54, Te 2.57", "guest_moves_Å": 2.5, "film's_largest_move_Å": 0.9, "lesser_sites_passed": 5}, {"top_eV": 2.26, "neighbours_at_the_top_Å": "O 2.17, O 2.31, Te 2.33, O 2.38, O 2.41, Te 3.25", "next_site_eV": 1.88, "neighbours_there_Å": "O 2.22, O 2.27, O 2.42, Te 2.49, Te 2.57, Te 3.00", "guest_moves_Å": 1.7, "film's_largest_move_Å": 0.6, "lesser_sites_passed": 1}, {"top_eV": 2.39, "neighbours_at_the_top_Å": "O 2.25, O 2.32, O 2.37, Te 2.55, O 2.56, Te 2.75, Te 3.31", "next_site_eV": 1.49, "neighbours_there_Å": "O 2.26, O 2.30, O 2.30, Te 2.45, O 2.48, O 2.53", "guest_moves_Å": 2.2, "film's_largest_move_Å": 0.9, "lesser_sites_passed": 1}, {"top_eV": 1.76, "top_is": "the highest point of a pull or a band, as no saddle converged", "neighbours_at_the_top_Å": "O 2.24, O 2.32, O 2.35, Te 2.39, O 2.40, O 2.46", "next_site_eV": 0.61, "neighbours_there_Å": "O 2.06, O 2.08, O 2.10, Te 2.47, O 2.67", "guest_moves_Å": 1.2, "film's_largest_move_Å": 1.7}, {"top_eV": 2.18, "top_is": "the highest point of a pull or a band, as no saddle converged", "neighbours_at_the_top_Å": "O 2.03, O 2.16, Te 2.44, O 2.61, O 2.61", "next_site_eV": 1.37, "neighbours_there_Å": "O 2.02, O 2.04, O 2.09, Te 2.46", "guest_moves_Å": 0.8, "film's_largest_move_Å": 1.3}], "film's_bonds_changed_at_the_end": {"broken": {"Te–O": 9}, "made": {"Te–O": 10}}, "lasting_change_in_the_film_eV": 0.94}}, "cell 2": {"search": "6 paths that a learned potential proposed, 219 pulls (61 of them drawing together atoms of the film that had lost a bond) and 3 bands met 129 sites and 28 converged saddles, in 8,110 force calls, of which the last 3,721 gained little or nothing.", "barrier_eV": {"r²SCAN": 1.78, "r²SCAN+rVV10": 1.8, "PBEsol": 2.04, "HSE06": 1.7, "DD-PBE0": 1.71}, "r²SCAN": {"lowest_site": {"film's_bonds_changed": {"broken": {"Te–O": 3}, "made": {"Te–O": 2}}, "neighbours_Å": "O 2.05, O 2.12, O 2.20, O 2.44, Te 2.51, Te 2.61", "guest's_Bader_charge_e": 0.55, "cell's_moment_μB": 1.0, "guest's_Hirshfeld_moment_μB": 0.53, "highest_filled_level": {"over_the_film's_valence_edge_eV": 1.04, "share_on_the_guest": 0.34}, "lowest_empty_level": {"over_the_film's_valence_edge_eV": 2.02, "share_on_the_guest": 0.38}, "film's_strain_energy_eV": 2.73, "atoms_within_3.6_Å_of_the_guest_xyz": "O -1.52 -1.28 -0.51; O 1.62 1.21 0.66; O -1.74 0.84 1.05; O 0.35 -0.72 2.30; Te -0.41 1.29 -2.11; Te 1.78 -1.58 -1.08; Te 1.87 0.43 2.38; O 1.61 -0.61 -2.72; Te -3.30 -0.04 0.32; O 2.83 -1.02 1.44; O -1.86 2.42 -1.44; O 0.21 1.76 2.89; O -1.57 0.22 -3.08; Te -1.54 -3.13 0.12; O 0.05 -3.43 -0.86; Te -1.22 0.60 3.29"}, "highest_top": {"distance_from_the_lowest_site_Å": 8.0, "film's_bonds_changed_since_then": {"broken": {"Te–O": 2}, "made": {"Te–O": 3}}, "neighbours_Å": "O 2.17, Te 2.47, O 2.62, O 2.67, Te 2.70", "guest's_Bader_charge_e": 0.33, "cell's_moment_μB": 1.0, "guest's_Hirshfeld_moment_μB": 1.01, "highest_filled_level": {"over_the_film's_valence_edge_eV": 1.36, "share_on_the_guest": 0.65}, "lowest_empty_level": {"over_the_film's_valence_edge_eV": 2.68, "share_on_the_guest": 0.68}, "film's_strain_energy_eV": 0.58, "atoms_within_3.6_Å_of_the_guest_xyz": "O -0.40 1.53 -1.48; Te 2.21 -0.81 -0.76; O -1.42 0.23 2.19; O -0.83 -0.92 -2.37; Te -2.49 -0.90 0.52; O 2.53 0.82 0.69; O 2.29 0.78 -2.03; O -0.80 3.08 0.77; Te -0.28 0.63 -3.32"}, "hops": [{"top_eV": 1.43, "neighbours_at_the_top_Å": "O 2.06, O 2.19, O 2.20, Te 2.46, Te 2.65", "next_site_eV": 1.05, "neighbours_there_Å": "O 2.10, O 2.15, O 2.30, Te 2.38", "guest_moves_Å": 0.7, "film's_largest_move_Å": 1.5, "lesser_sites_passed": 1}, {"top_eV": 1.32, "neighbours_at_the_top_Å": "O 2.16, O 2.26, O 2.41, Te 2.42", "next_site_eV": 0.97, "neighbours_there_Å": "O 2.07, O 2.14, O 2.40, Te 2.44, Te 2.97", "guest_moves_Å": 1.6, "film's_largest_move_Å": 0.4, "lesser_sites_passed": 1}, {"top_eV": 1.38, "neighbours_at_the_top_Å": "O 2.20, O 2.23, O 2.42, Te 2.52, Te 2.67", "next_site_eV": 0.46, "neighbours_there_Å": "O 2.22, O 2.27, O 2.27, Te 2.46, Te 2.54", "guest_moves_Å": 1.3, "film's_largest_move_Å": 1.1}, {"top_eV": 1.74, "neighbours_at_the_top_Å": "O 2.19, O 2.27, Te 2.43, O 2.64, Te 2.75", "next_site_eV": 0.96, "neighbours_there_Å": "O 2.08, O 2.13, O 2.29, O 2.45, Te 2.49", "guest_moves_Å": 5.0, "film's_largest_move_Å": 1.3, "lesser_sites_passed": 6}, {"top_eV": 1.78, "neighbours_at_the_top_Å": "O 2.17, Te 2.47, O 2.62, O 2.67, Te 2.70", "next_site_eV": 1.02, "neighbours_there_Å": "O 2.12, O 2.13, Te 2.58, Te 2.70", "guest_moves_Å": 3.9, "film's_largest_move_Å": 0.8, "lesser_sites_passed": 4}, {"top_eV": 1.6, "neighbours_at_the_top_Å": "O 2.00, O 2.13, O 2.42, Te 2.57, Te 2.88, Te 3.20", "next_site_eV": 1.58, "neighbours_there_Å": "O 2.01, O 2.16, O 2.35, Te 2.52, Te 2.97", "guest_moves_Å": 0.7, "film's_largest_move_Å": 1.0, "lesser_sites_passed": 1}], "film's_bonds_changed_at_the_end": {"broken": {"Te–O": 3}, "made": {"Te–O": 4}}, "lasting_change_in_the_film_eV": -0.61}}}, "doubts": ["Some of these results are doubtful; see the notes after them."], "notes_on_the_results": {"doubts": ["In cell 1 the guest leaves the film damaged, so a lower way probably exists, which may be a collective one."]}, "run_times": ["further relaxations at one charge, in r²SCAN at the searches' cutoff, in our DFT code, 2 runs (103 atoms): 166 to 177 s each on one H100.", "a stretch of the search for hops, in r²SCAN at the searches' cutoff, in our DFT code, 3 runs (103 atoms): 845 to 1,387 s each on one H100.", "bands that could complete a lower chain, in r²SCAN at the searches' cutoff, in our DFT code (103 atoms): 139 s on one H100.", "single points in r²SCAN, with the search for lower states, in our DFT code, 8 runs (102 to 103 atoms): 75 to 1,040 s each on 8 vCPUs (AMD EPYC 9755).", "single points in r²SCAN, then r²SCAN+rVV10, then PBEsol, with the search for lower states, in our DFT code, 6 runs (103 atoms): 219 to 357 s each on 8 vCPUs (AMD EPYC 9755).", "single points in HSE06, then DD-PBE0, with the search for lower states, in our DFT code, 6 runs (103 atoms): 28 to 34 s each on one H100.", "relaxations of the film with the guest taken out, in r²SCAN at the searches' cutoff, in our DFT code, 2 runs (102 atoms): 330 to 1,070 s each on 4 vCPUs (AMD EPYC 9755).", "searches for saddles and their ends with a learned potential, and not DFT, 2 runs (103 atoms): 757 to 944 s each on one shared H100.", "saddles from proposed paths, in r²SCAN at the searches' cutoff, in our DFT code (103 atoms): 266 s on one H100."]}